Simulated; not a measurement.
{"material": "amorphous Ga₀.₉Zr₀.₁O₁.₅₅ on GaN", "family": "amorphous insulators on GaN and silicon carbide", "design": {"channel": "GaN", "host": "Ga", "guest": "Zr", "share": 0.1, "nitrogen": 0}, "what": "one periodic stack of amorphous Ga₀.₉Zr₀.₁O₁.₅₅ and GaN(0001), with two interfaces", "formula": "Ga164Zr5H18N120O85", "method": "Quenched from the melt with the learned potential PET-MAD, and partly relaxed in r²SCAN with the channel's inner planes held. The barriers use this stack's line-up, HSE06 edges for the channel, and dielectric-dependent PBE0 edges for the vibrating glass. The channel is two mirrored halves, whose backs are capped with hydrogen and face each other across a gap.", "check_against_measurements": {"summary": "Barriers for holes were compared with 18 photoemission values from three groups, mostly of simple oxides on GaN. A change of insulator within one group's values was 0.63 eV off, against 1.03 eV for predicting no change, but among the metal oxides alone it was hardly better than predicting no change. Barriers for electrons failed the same check (1.6 eV off, no better than no change), and oxynitrides, the interface's own dipole and the other properties are unchecked.", "properties": {"barrier for holes": {"bar": "missed, with an error in a change of 0.63 eV, where 0.5 was allowed and predicting no change gives 1.03", "least_change_taken_as_resolved": "0.65 eV"}}, "failed": {"barrier for electrons": "an error in a change of 1.63 eV, against a bar of 0.50 and 1.60 for predicting no change"}}, "known_limit": "Against 12 measured cases on GaN and SiC, ten of this method's conduction edges were within about 0.8 eV, as often high as low. MgO's was about 3 eV too low, and that of an oxide of Al and Ti 1.5 eV too high. So a change in the barrier for electrons between insulators was no better than predicting none.", "caveats": ["By our own rule, a cell is partly crystallised if its cations' strongest Bragg peak is over half a perfect crystal's. Glassy ones have 0.15 to 0.4 of it, and some lie between.", "The hybrid's gaps of these glasses can miss those of real films by about 2 eV either way. Silica's is 9.9 eV against a measured 8.9 (Afanas'ev and Stesmans, 2000), and MgO's barriers on GaN are 2.3 eV for holes and 0.1 for electrons, against a measured 1.2 and 2.8 (Supardan and colleagues, 2019)."], "against_photoemission": "This very pair wasn't compared. In the check's Ga₂O₃ on GaN, the insulator's conduction edge over the channel's valence edge is 0.38 eV below one group's measured value, and the barrier for holes is within 0.1 eV of one group's measured value. This design may miss by another amount.", "quench_ps": 13.8, "partly_crystallised": false, "strongest_bragg_peak_of_the_cations": 0.193, "barriers_ev": {"electrons": 0.416, "holes": 1.358}, "r2scan_gap_at_one_k_point_ev": 2.314, "largest_force_left_ev_angstrom": 0.089, "structure_from_learned_potential": {"lattice_angstrom": [[9.567, 5.524, 0.0], [-9.567, 5.524, 0.0], [0.0, 0.0, 46.339]], "sites_fractional": [["Ga", 0.9998, 0.502, 0.6061], ["Ga", 0.1669, 0.8385, 0.6059], ["Ga", 0.9994, 0.0028, 0.6041], ["Ga", 0.166, 0.3369, 0.6029], ["Ga", 0.3311, 0.6665, 0.6049], ["Ga", 0.3372, 0.1706, 0.6061], ["Ga", 0.5001, 0.5028, 0.6045], ["Ga", 0.666, 0.8359, 0.6052], ["Ga", 0.4964, 0.9982, 0.6089], ["Ga", 0.6685, 0.334, 0.6054], ["Ga", 0.8327, 0.6687, 0.6056], ["Ga", 0.8326, 0.1708, 0.6059], ["N", 0.1655, 0.6703, 0.5922], ["N", 0.3351, 0.0023, 0.5924], ["N", 0.1676, 0.1686, 0.5912], ["N", 0.3342, 0.502, 0.5905], ["N", 0.4976, 0.8348, 0.5921], ["N", 0.5028, 0.3365, 0.5916], ["N", 0.6683, 0.6708, 0.5912], ["N", 0.8328, 0.0034, 0.5919], ["N", 0.6615, 0.1637, 0.5924], ["N", 0.8346, 0.503, 0.5917], ["N", 0.9992, 0.835, 0.5917], ["N", 0.9977, 0.3351, 0.5908], ["Ga", 0.1663, 0.6671, 0.5499], ["Ga", 0.3343, 0.0003, 0.5502], ["Ga", 0.1672, 0.1668, 0.5493], ["Ga", 0.3339, 0.5005, 0.5489], ["Ga", 0.4996, 0.8341, 0.55], ["Ga", 0.5004, 0.3335, 0.5496], ["Ga", 0.6673, 0.6675, 0.5494], ["Ga", 0.8331, 0.0006, 0.5496], ["Ga", 0.6652, 0.1655, 0.5502], ["Ga", 0.8337, 0.5004, 0.5497], ["Ga", 0.9999, 0.8332, 0.5495], ["Ga", 0.9991, 0.3334, 0.5492], ["N", 0.0, 0.5, 0.5356], ["N", 0.1667, 0.8333, 0.5356], ["N", 0.0, 0.0, 0.5356], ["N", 0.1667, 0.3333, 0.5356], ["N", 0.3333, 0.6667, 0.5356], ["N", 0.3333, 0.1667, 0.5356], ["N", 0.5, 0.5, 0.5356], ["N", 0.6667, 0.8333, 0.5356], ["N", 0.5, 0.0, 0.5356], ["N", 0.6667, 0.3333, 0.5356], ["N", 0.8333, 0.6667, 0.5356], ["N", 0.8333, 0.1667, 0.5356], ["Ga", 0.0, 0.5, 0.4934], ["Ga", 0.1667, 0.8333, 0.4934], ["Ga", 0.0, 0.0, 0.4934], ["Ga", 0.1667, 0.3333, 0.4934], ["Ga", 0.3333, 0.6667, 0.4934], ["Ga", 0.3333, 0.1667, 0.4934], ["Ga", 0.5, 0.5, 0.4934], ["Ga", 0.6667, 0.8333, 0.4934], ["Ga", 0.5, 0.0, 0.4934], ["Ga", 0.6667, 0.3333, 0.4934], ["Ga", 0.8333, 0.6667, 0.4934], ["Ga", 0.8333, 0.1667, 0.4934], ["N", 0.1667, 0.6667, 0.4796], ["N", 0.3333, 1.0, 0.4796], ["N", 0.1667, 0.1667, 0.4796], ["N", 0.3333, 0.5, 0.4796], ["N", 0.5, 0.8333, 0.4796], ["N", 0.5, 0.3333, 0.4796], ["N", 0.6667, 0.6667, 0.4796], ["N", 0.8333, 1.0, 0.4796], ["N", 0.6667, 0.1667, 0.4796], ["N", 0.8333, 0.5, 0.4796], ["N", 0.0, 0.8333, 0.4796], ["N", 1.0, 0.3333, 0.4796], ["Ga", 0.1667, 0.6667, 0.4373], ["Ga", 0.3333, 1.0, 0.4373], ["Ga", 0.1667, 0.1667, 0.4373], ["Ga", 0.3333, 0.5, 0.4373], ["Ga", 0.5, 0.8333, 0.4373], ["Ga", 0.5, 0.3333, 0.4373], ["Ga", 0.6667, 0.6667, 0.4373], ["Ga", 0.8333, 1.0, 0.4373], ["Ga", 0.6667, 0.1667, 0.4373], ["Ga", 0.8333, 0.5, 0.4373], ["Ga", 0.0, 0.8333, 0.4373], ["Ga", 1.0, 0.3333, 0.4373], ["N", 0.0, 0.5, 0.4235], ["N", 0.1667, 0.8333, 0.4235], ["N", 0.0, 0.0, 0.4235], ["N", 0.1667, 0.3333, 0.4235], ["N", 0.3333, 0.6667, 0.4235], ["N", 0.3333, 0.1667, 0.4235], ["N", 0.5, 0.5, 0.4235], ["N", 0.6667, 0.8333, 0.4235], ["N", 0.5, 0.0, 0.4235], ["N", 0.6667, 0.3333, 0.4235], ["N", 0.8333, 0.6667, 0.4235], ["N", 0.8333, 0.1667, 0.4235], ["Ga", 0.0, 0.5, 0.3813], ["Ga", 0.1667, 0.8333, 0.3813], ["Ga", 0.0, 0.0, 0.3813], ["Ga", 0.1667, 0.3333, 0.3813], ["Ga", 0.3333, 0.6667, 0.3813], ["Ga", 0.3333, 0.1667, 0.3813], ["Ga", 0.5, 0.5, 0.3813], ["Ga", 0.6667, 0.8333, 0.3813], ["Ga", 0.5, 0.0, 0.3813], ["Ga", 0.6667, 0.3333, 0.3813], ["Ga", 0.8333, 0.6667, 0.3813], ["Ga", 0.8333, 0.1667, 0.3813], ["N", 0.1667, 0.6667, 0.3675], ["N", 0.3333, 1.0, 0.3675], ["N", 0.1667, 0.1667, 0.3675], ["N", 0.3333, 0.5, 0.3675], ["N", 0.5, 0.8333, 0.3675], ["N", 0.5, 0.3333, 0.3675], ["N", 0.6667, 0.6667, 0.3675], ["N", 0.8333, 1.0, 0.3675], ["N", 0.6667, 0.1667, 0.3675], ["N", 0.8333, 0.5, 0.3675], ["N", 0.0, 0.8333, 0.3675], ["N", 1.0, 0.3333, 0.3675], ["H", 0.3333, 1.0, 0.3455], ["H", 0.1667, 0.1667, 0.3455], ["H", 0.3333, 0.5, 0.3455], ["H", 0.5, 0.8333, 0.3455], ["H", 0.6667, 0.6667, 0.3455], ["H", 0.6667, 0.1667, 0.3455], ["H", 0.8333, 0.5, 0.3455], ["H", 0.0, 0.8333, 0.3455], ["H", 1.0, 0.3333, 0.3455], ["Ga", 0.9969, 0.4957, 0.9991], ["Ga", 0.1674, 0.836, 0.0013], ["Ga", 0.997, 0.9985, 0.9994], ["Ga", 0.1712, 0.3358, 0.9983], ["Ga", 0.3346, 0.6649, 0.0], ["Ga", 0.3344, 0.1657, 0.9997], ["Ga", 0.4969, 0.499, 0.0001], ["Ga", 0.665, 0.8307, 0.002], ["Ga", 0.5071, 0.9985, 0.0012], ["Ga", 0.6631, 0.3276, 0.9996], ["Ga", 0.8296, 0.6609, 0.9993], ["Ga", 0.8345, 0.1636, 0.0006], ["N", 0.1642, 0.6643, 0.0125], ["N", 0.3385, 0.0016, 0.0143], ["N", 0.1681, 0.168, 0.013], ["N", 0.3319, 0.4989, 0.0142], ["N", 0.498, 0.8287, 0.0153], ["N", 0.4994, 0.3327, 0.0132], ["N", 0.6663, 0.6629, 0.014], ["N", 0.8326, 0.998, 0.0147], ["N", 0.6705, 0.1679, 0.0144], ["N", 0.831, 0.4959, 0.013], ["N", 0.9959, 0.8284, 0.0133], ["N", 0.0026, 0.3325, 0.013], ["Ga", 0.1664, 0.6661, 0.0555], ["Ga", 0.3345, 0.0008, 0.0561], ["Ga", 0.1671, 0.1673, 0.0554], ["Ga", 0.3329, 0.4996, 0.056], ["Ga", 0.4996, 0.8326, 0.0566], ["Ga", 0.4998, 0.3332, 0.0557], ["Ga", 0.6668, 0.666, 0.056], ["Ga", 0.8337, 0.9999, 0.0563], ["Ga", 0.6675, 0.1671, 0.0562], ["Ga", 0.8332, 0.4996, 0.0556], ["Ga", 0.9989, 0.8326, 0.0557], ["Ga", 0.0009, 0.3333, 0.0555], ["N", 0.0, 0.5, 0.0699], ["N", 0.1667, 0.8333, 0.0699], ["N", 0.0, 0.0, 0.0699], ["N", 0.1667, 0.3333, 0.0699], ["N", 0.3333, 0.6667, 0.0699], ["N", 0.3333, 0.1667, 0.0699], ["N", 0.5, 0.5, 0.0699], ["N", 0.6667, 0.8333, 0.0699], ["N", 0.5, 0.0, 0.0699], ["N", 0.6667, 0.3333, 0.0699], ["N", 0.8333, 0.6667, 0.0699], ["N", 0.8333, 0.1667, 0.0699], ["Ga", 0.0, 0.5, 0.1121], ["Ga", 0.1667, 0.8333, 0.1121], ["Ga", 0.0, 0.0, 0.1121], ["Ga", 0.1667, 0.3333, 0.1121], ["Ga", 0.3333, 0.6667, 0.1121], ["Ga", 0.3333, 0.1667, 0.1121], ["Ga", 0.5, 0.5, 0.1121], ["Ga", 0.6667, 0.8333, 0.1121], ["Ga", 0.5, 0.0, 0.1121], ["Ga", 0.6667, 0.3333, 0.1121], ["Ga", 0.8333, 0.6667, 0.1121], ["Ga", 0.8333, 0.1667, 0.1121], ["N", 0.1667, 0.6667, 0.1259], ["N", 0.3333, 1.0, 0.1259], ["N", 0.1667, 0.1667, 0.1259], ["N", 0.3333, 0.5, 0.1259], ["N", 0.5, 0.8333, 0.1259], ["N", 0.5, 0.3333, 0.1259], ["N", 0.6667, 0.6667, 0.1259], ["N", 0.8333, 1.0, 0.1259], ["N", 0.6667, 0.1667, 0.1259], ["N", 0.8333, 0.5, 0.1259], ["N", 0.0, 0.8333, 0.1259], ["N", 1.0, 0.3333, 0.1259], ["Ga", 0.1667, 0.6667, 0.1681], ["Ga", 0.3333, 1.0, 0.1681], ["Ga", 0.1667, 0.1667, 0.1681], ["Ga", 0.3333, 0.5, 0.1681], ["Ga", 0.5, 0.8333, 0.1681], ["Ga", 0.5, 0.3333, 0.1681], ["Ga", 0.6667, 0.6667, 0.1681], ["Ga", 0.8333, 1.0, 0.1681], ["Ga", 0.6667, 0.1667, 0.1681], ["Ga", 0.8333, 0.5, 0.1681], ["Ga", 0.0, 0.8333, 0.1681], ["Ga", 1.0, 0.3333, 0.1681], ["N", 0.0, 0.5, 0.182], ["N", 0.1667, 0.8333, 0.182], ["N", 0.0, 0.0, 0.182], ["N", 0.1667, 0.3333, 0.182], ["N", 0.3333, 0.6667, 0.182], ["N", 0.3333, 0.1667, 0.182], ["N", 0.5, 0.5, 0.182], ["N", 0.6667, 0.8333, 0.182], ["N", 0.5, 0.0, 0.182], ["N", 0.6667, 0.3333, 0.182], ["N", 0.8333, 0.6667, 0.182], ["N", 0.8333, 0.1667, 0.182], ["Ga", 0.0, 0.5, 0.2242], ["Ga", 0.1667, 0.8333, 0.2242], ["Ga", 0.0, 0.0, 0.2242], ["Ga", 0.1667, 0.3333, 0.2242], ["Ga", 0.3333, 0.6667, 0.2242], ["Ga", 0.3333, 0.1667, 0.2242], ["Ga", 0.5, 0.5, 0.2242], ["Ga", 0.6667, 0.8333, 0.2242], ["Ga", 0.5, 0.0, 0.2242], ["Ga", 0.6667, 0.3333, 0.2242], ["Ga", 0.8333, 0.6667, 0.2242], ["Ga", 0.8333, 0.1667, 0.2242], ["N", 0.1667, 0.6667, 0.238], ["N", 0.3333, 1.0, 0.238], ["N", 0.1667, 0.1667, 0.238], ["N", 0.3333, 0.5, 0.238], ["N", 0.5, 0.8333, 0.238], ["N", 0.5, 0.3333, 0.238], ["N", 0.6667, 0.6667, 0.238], ["N", 0.8333, 1.0, 0.238], ["N", 0.6667, 0.1667, 0.238], ["N", 0.8333, 0.5, 0.238], ["N", 0.0, 0.8333, 0.238], ["N", 1.0, 0.3333, 0.238], ["H", 0.3333, 1.0, 0.26], ["H", 0.1667, 0.1667, 0.26], ["H", 0.3333, 0.5, 0.26], ["H", 0.5, 0.8333, 0.26], ["H", 0.6667, 0.6667, 0.26], ["H", 0.6667, 0.1667, 0.26], ["H", 0.8333, 0.5, 0.26], ["H", 0.0, 0.8333, 0.26], ["H", 1.0, 0.3333, 0.26], ["O", 0.3609, 0.8426, 0.8653], ["Ga", 0.61, 0.583, 0.7287], ["O", 0.2675, 0.5292, 0.8998], ["O", 0.865, 0.3441, 0.7456], ["O", 0.2007, 0.7559, 0.81], ["O", 0.7764, 0.8977, 0.9139], ["Ga", 0.5513, 0.9186, 0.7867], ["Ga", 0.1629, 0.0104, 0.9454], ["Ga", 0.0108, 0.6425, 0.8217], ["O", 0.5462, 0.845, 0.6954], ["Ga", 0.0356, 0.2249, 0.7081], ["Ga", 0.1776, 0.0504, 0.8706], ["Ga", 0.702, 0.1683, 0.7368], ["O", 0.8405, 0.6818, 0.6461], ["O", 0.5426, 0.6264, 0.9121], ["Ga", 0.2454, 0.7636, 0.772], ["Ga", 0.6607, 0.6687, 0.9437], ["Ga", 0.4839, 0.5862, 0.7884], ["O", 0.6405, 0.9113, 0.863], ["Ga", 0.8932, 0.9215, 0.7246], ["Ga", 0.6195, 0.158, 0.8221], ["Ga", 0.2839, 0.5279, 0.7317], ["Ga", 0.8189, 0.6749, 0.7715], ["O", 0.5502, 0.1713, 0.7482], ["O", 0.3542, 0.0501, 0.7013], ["Zr", 0.1895, 0.2173, 0.7712], ["Ga", 0.9996, 0.319, 0.9445], ["O", 0.0125, 0.0087, 0.6448], ["O", 0.9957, 0.294, 0.9051], ["O", 0.4557, 0.0022, 0.8101], ["O", 0.6741, 0.8277, 0.9626], ["O", 0.7124, 0.0614, 0.8107], ["O", 0.0143, 0.3592, 0.6898], ["O", 0.6526, 0.5928, 0.7975], ["Zr", 0.3413, 0.8458, 0.9384], ["O", 0.6515, 0.8457, 0.6448], ["O", 0.4907, 0.7427, 0.8001], ["Ga", 0.6575, 0.4616, 0.8214], ["O", 0.3328, 0.1834, 0.6452], ["Ga", 0.9188, 0.8854, 0.897], ["O", 0.5014, 0.8498, 0.9133], ["O", 0.3087, 0.5403, 0.6933], ["O", 0.9483, 0.978, 0.861], ["O", 0.8175, 0.4737, 0.6915], ["Ga", 0.8156, 0.2551, 0.8877], ["Ga", 0.174, 0.1789, 0.6556], ["O", 0.3107, 0.1884, 0.7465], ["Ga", 0.5254, 0.9961, 0.886], ["Ga", 0.8057, 0.466, 0.941], ["O", 0.2015, 0.89, 0.7524], ["Zr", 0.6842, 0.0116, 0.6742], ["O", 0.8657, 0.9582, 0.8094], ["Ga", 0.9918, 0.8411, 0.661], ["O", 0.3512, 0.0901, 0.8577], ["O", 0.956, 0.4566, 0.959], ["Ga", 0.8044, 0.0145, 0.8429], ["O", 0.3207, 0.6396, 0.6444], ["O", 0.1391, 0.3401, 0.7412], ["O", 0.34, 0.6744, 0.9599], ["O", 0.1823, 0.1983, 0.695], ["O", 0.8819, 0.2182, 0.8525], ["Ga", 0.4942, 0.2574, 0.871], ["Ga", 0.8491, 0.3417, 0.6688], ["O", 0.5259, 0.53, 0.6438], ["O", 0.7659, 0.7705, 0.7457], ["O", 0.6502, 0.3152, 0.9588], ["O", 0.1091, 0.9872, 0.9072], ["O", 0.9946, 0.8584, 0.7013], ["Ga", 0.8995, 0.5882, 0.8788], ["O", 0.0113, 0.0023, 0.9609], ["O", 0.8318, 0.4276, 0.9026], ["O", 0.489, 0.5204, 0.9607], ["Ga", 0.0108, 0.931, 0.8205], ["Ga", 0.0257, 0.416, 0.7676], ["O", 0.2322, 0.2419, 0.8722], ["O", 0.0035, 0.2575, 0.7905], ["O", 0.6952, 0.1084, 0.9101], ["Ga", 0.3865, 0.0176, 0.7412], ["O", 0.7169, 0.1821, 0.6967], ["Ga", 0.8604, 0.0704, 0.7804], ["O", 0.528, 0.3304, 0.9063], ["Ga", 0.6092, 0.7929, 0.8931], ["Ga", 0.832, 0.4805, 0.7303], ["O", 0.8127, 0.1747, 0.6453], ["Ga", 0.3578, 0.2188, 0.7075], ["Ga", 0.2921, 0.3135, 0.8328], ["O", 0.8604, 0.7007, 0.8998], ["O", 0.1687, 0.1306, 0.8119], ["Ga", 0.3033, 0.9152, 0.8351], ["O", 0.0068, 0.4856, 0.6455], ["O", 0.1641, 0.3327, 0.6429], ["O", 0.5378, 0.9895, 0.9628], ["O", 0.2101, 0.7628, 0.6958], ["O", 0.9551, 0.759, 0.7997], ["O", 0.9941, 0.0575, 0.7541], ["O", 0.6932, 0.3548, 0.6448], ["Ga", 0.1568, 0.354, 0.8829], ["O", 0.8508, 0.1558, 0.9606], ["O", 0.9938, 0.4786, 0.8039], ["Ga", 0.0062, 0.3469, 0.8262], ["O", 0.7899, 0.617, 0.9583], ["O", 0.1879, 0.5839, 0.7565], ["O", 0.0597, 0.5981, 0.8609], ["O", 0.1959, 0.8735, 0.9622], ["O", 0.9671, 0.6488, 0.7453], ["O", 0.6801, 0.3243, 0.8068], ["Ga", 0.1616, 0.4838, 0.664], ["Ga", 0.4914, 0.2061, 0.9348], ["O", 0.8738, 0.0471, 0.7009], ["O", 0.828, 0.5635, 0.8418], ["Zr", 0.4976, 0.6814, 0.6704], ["O", 0.1611, 0.8626, 0.646], ["O", 0.1793, 0.3761, 0.9578], ["O", 0.4534, 0.5624, 0.7475], ["O", 0.6489, 0.6536, 0.6923], ["O", 0.481, 0.9783, 0.6499], ["O", 0.5117, 0.3859, 0.7001], ["O", 0.1752, 0.4012, 0.8436], ["O", 0.6987, 0.5059, 0.7489], ["O", 0.1186, 0.8906, 0.8456], ["O", 0.4878, 0.3768, 0.8428], ["Zr", 0.657, 0.4888, 0.669], ["Ga", 0.2269, 0.6721, 0.8817], ["O", 0.3349, 0.1626, 0.9588], ["Ga", 0.3156, 0.9148, 0.6721], ["O", 0.4215, 0.8743, 0.7567], ["Ga", 0.6969, 0.9935, 0.9409], ["Ga", 0.0965, 0.7851, 0.7207], ["O", 0.4149, 0.0356, 0.9152], ["O", 0.7123, 0.0261, 0.7564], ["Ga", 0.3587, 0.5435, 0.9367], ["O", 0.1825, 0.7227, 0.9149], ["O", 0.6179, 0.1778, 0.8636], ["O", 0.3321, 0.4014, 0.7959]]}, "structure_after_r2scan": {"lattice_angstrom": [[9.567, 5.524, 0.0], [-9.567, 5.524, 0.0], [0.0, 0.0, 46.339]], "sites_fractional": [["Ga", 0.0001, 0.4993, 0.6066], ["Ga", 0.1674, 0.8363, 0.6058], ["Ga", 0.999, 0.0002, 0.604], ["Ga", 0.1663, 0.3344, 0.603], ["Ga", 0.3318, 0.6642, 0.6055], ["Ga", 0.337, 0.1682, 0.6058], ["Ga", 0.5006, 0.5006, 0.6046], ["Ga", 0.6659, 0.8334, 0.6054], ["Ga", 0.4963, 0.9961, 0.6087], ["Ga", 0.668, 0.3316, 0.6052], ["Ga", 0.8329, 0.6663, 0.6055], ["Ga", 0.8324, 0.1687, 0.6059], ["N", 0.1659, 0.6678, 0.5926], ["N", 0.335, 0.0002, 0.5923], ["N", 0.1672, 0.1661, 0.5912], ["N", 0.3346, 0.5001, 0.5907], ["N", 0.4979, 0.8325, 0.5923], ["N", 0.5026, 0.3347, 0.5916], ["N", 0.6687, 0.6689, 0.5914], ["N", 0.8326, 0.0014, 0.5921], ["N", 0.6618, 0.1619, 0.5923], ["N", 0.8353, 0.5011, 0.5919], ["N", 0.9994, 0.8329, 0.5917], ["N", 0.998, 0.3332, 0.5911], ["Ga", 0.1664, 0.6666, 0.5501], ["Ga", 0.3344, 0.0002, 0.5501], ["Ga", 0.1672, 0.1666, 0.5493], ["Ga", 0.334, 0.5005, 0.5491], ["Ga", 0.4995, 0.8338, 0.5501], ["Ga", 0.5004, 0.3335, 0.5496], ["Ga", 0.6672, 0.6673, 0.5495], ["Ga", 0.833, 0.0004, 0.5497], ["Ga", 0.6651, 0.1653, 0.5501], ["Ga", 0.8339, 0.5003, 0.5498], ["Ga", 0.9999, 0.8329, 0.5495], ["Ga", 0.9991, 0.3333, 0.5493], ["N", 0.0, 0.5, 0.5356], ["N", 0.1667, 0.8333, 0.5356], ["N", 0.0, 0.0, 0.5356], ["N", 0.1667, 0.3333, 0.5356], ["N", 0.3333, 0.6667, 0.5356], ["N", 0.3333, 0.1667, 0.5356], ["N", 0.5, 0.5, 0.5356], ["N", 0.6667, 0.8333, 0.5356], ["N", 0.5, 0.0, 0.5356], ["N", 0.6667, 0.3333, 0.5356], ["N", 0.8333, 0.6667, 0.5356], ["N", 0.8333, 0.1667, 0.5356], ["Ga", 0.0, 0.5, 0.4934], ["Ga", 0.1667, 0.8333, 0.4934], ["Ga", 0.0, 0.0, 0.4934], ["Ga", 0.1667, 0.3333, 0.4934], ["Ga", 0.3333, 0.6667, 0.4934], ["Ga", 0.3333, 0.1667, 0.4934], ["Ga", 0.5, 0.5, 0.4934], ["Ga", 0.6667, 0.8333, 0.4934], ["Ga", 0.5, 0.0, 0.4934], ["Ga", 0.6667, 0.3333, 0.4934], ["Ga", 0.8333, 0.6667, 0.4934], ["Ga", 0.8333, 0.1667, 0.4934], ["N", 0.1667, 0.6667, 0.4796], ["N", 0.3333, 1.0, 0.4796], ["N", 0.1667, 0.1667, 0.4796], ["N", 0.3333, 0.5, 0.4796], ["N", 0.5, 0.8333, 0.4796], ["N", 0.5, 0.3333, 0.4796], ["N", 0.6667, 0.6667, 0.4796], ["N", 0.8333, 1.0, 0.4796], ["N", 0.6667, 0.1667, 0.4796], ["N", 0.8333, 0.5, 0.4796], ["N", 0.0, 0.8333, 0.4796], ["N", 1.0, 0.3333, 0.4796], ["Ga", 0.1667, 0.6667, 0.4373], ["Ga", 0.3333, 1.0, 0.4373], ["Ga", 0.1667, 0.1667, 0.4373], ["Ga", 0.3333, 0.5, 0.4373], ["Ga", 0.5, 0.8333, 0.4373], ["Ga", 0.5, 0.3333, 0.4373], ["Ga", 0.6667, 0.6667, 0.4373], ["Ga", 0.8333, 1.0, 0.4373], ["Ga", 0.6667, 0.1667, 0.4373], ["Ga", 0.8333, 0.5, 0.4373], ["Ga", 0.0, 0.8333, 0.4373], ["Ga", 1.0, 0.3333, 0.4373], ["N", 0.0, 0.5, 0.4235], ["N", 0.1667, 0.8333, 0.4235], ["N", 0.0, 0.0, 0.4235], ["N", 0.1667, 0.3333, 0.4235], ["N", 0.3333, 0.6667, 0.4235], ["N", 0.3333, 0.1667, 0.4235], ["N", 0.5, 0.5, 0.4235], ["N", 0.6667, 0.8333, 0.4235], ["N", 0.5, 0.0, 0.4235], ["N", 0.6667, 0.3333, 0.4235], ["N", 0.8333, 0.6667, 0.4235], ["N", 0.8333, 0.1667, 0.4235], ["Ga", 0.0, 0.5, 0.3813], ["Ga", 0.1667, 0.8333, 0.3813], ["Ga", 0.0, 0.0, 0.3813], ["Ga", 0.1667, 0.3333, 0.3813], ["Ga", 0.3333, 0.6667, 0.3813], ["Ga", 0.3333, 0.1667, 0.3813], ["Ga", 0.5, 0.5, 0.3813], ["Ga", 0.6667, 0.8333, 0.3813], ["Ga", 0.5, 0.0, 0.3813], ["Ga", 0.6667, 0.3333, 0.3813], ["Ga", 0.8333, 0.6667, 0.3813], ["Ga", 0.8333, 0.1667, 0.3813], ["N", 0.1667, 0.6667, 0.3675], ["N", 0.3333, 1.0, 0.3675], ["N", 0.1667, 0.1667, 0.3675], ["N", 0.3333, 0.5, 0.3675], ["N", 0.5, 0.8333, 0.3675], ["N", 0.5, 0.3333, 0.3675], ["N", 0.6667, 0.6667, 0.3675], ["N", 0.8333, 1.0, 0.3675], ["N", 0.6667, 0.1667, 0.3675], ["N", 0.8333, 0.5, 0.3675], ["N", 0.0, 0.8333, 0.3675], ["N", 1.0, 0.3333, 0.3675], ["H", 0.3333, 1.0, 0.3455], ["H", 0.1667, 0.1667, 0.3455], ["H", 0.3333, 0.5, 0.3455], ["H", 0.5, 0.8333, 0.3455], ["H", 0.6667, 0.6667, 0.3455], ["H", 0.6667, 0.1667, 0.3455], ["H", 0.8333, 0.5, 0.3455], ["H", 0.0, 0.8333, 0.3455], ["H", 1.0, 0.3333, 0.3455], ["Ga", 0.9968, 0.498, 0.9982], ["Ga", 0.1667, 0.8355, 0.0013], ["Ga", 0.9986, 0.0007, 0.9995], ["Ga", 0.1714, 0.3374, 0.9986], ["Ga", 0.3343, 0.6653, 0.0001], ["Ga", 0.335, 0.167, 0.9989], ["Ga", 0.4985, 0.5012, 0.001], ["Ga", 0.666, 0.8333, 0.0021], ["Ga", 0.5038, 0.0004, 0.0017], ["Ga", 0.6659, 0.3311, 0.9981], ["Ga", 0.8291, 0.6622, 0.9991], ["Ga", 0.8355, 0.167, 0.0014], ["N", 0.1642, 0.6648, 0.0125], ["N", 0.3361, 0.0023, 0.0143], ["N", 0.1698, 0.17, 0.0129], ["N", 0.3321, 0.5001, 0.0146], ["N", 0.4981, 0.8311, 0.015], ["N", 0.5009, 0.3334, 0.0127], ["N", 0.6676, 0.6667, 0.0143], ["N", 0.8341, 0.0005, 0.0147], ["N", 0.6696, 0.1697, 0.0142], ["N", 0.8318, 0.4975, 0.0128], ["N", 0.9962, 0.8299, 0.0133], ["N", 0.0034, 0.3357, 0.013], ["Ga", 0.1661, 0.6659, 0.0554], ["Ga", 0.334, 0.0009, 0.0562], ["Ga", 0.1675, 0.1677, 0.0553], ["Ga", 0.3327, 0.4998, 0.0562], ["Ga", 0.4994, 0.8327, 0.0565], ["Ga", 0.5002, 0.3329, 0.0554], ["Ga", 0.6672, 0.6667, 0.0562], ["Ga", 0.8339, 0.0002, 0.0564], ["Ga", 0.6672, 0.1677, 0.0561], ["Ga", 0.8331, 0.4996, 0.0553], ["Ga", 0.9988, 0.8326, 0.0556], ["Ga", 0.0012, 0.3342, 0.0555], ["N", 0.0, 0.5, 0.0699], ["N", 0.1667, 0.8333, 0.0699], ["N", 0.0, 0.0, 0.0699], ["N", 0.1667, 0.3333, 0.0699], ["N", 0.3333, 0.6667, 0.0699], ["N", 0.3333, 0.1667, 0.0699], ["N", 0.5, 0.5, 0.0699], ["N", 0.6667, 0.8333, 0.0699], ["N", 0.5, 0.0, 0.0699], ["N", 0.6667, 0.3333, 0.0699], ["N", 0.8333, 0.6667, 0.0699], ["N", 0.8333, 0.1667, 0.0699], ["Ga", 0.0, 0.5, 0.1121], ["Ga", 0.1667, 0.8333, 0.1121], ["Ga", 0.0, 0.0, 0.1121], ["Ga", 0.1667, 0.3333, 0.1121], ["Ga", 0.3333, 0.6667, 0.1121], ["Ga", 0.3333, 0.1667, 0.1121], ["Ga", 0.5, 0.5, 0.1121], ["Ga", 0.6667, 0.8333, 0.1121], ["Ga", 0.5, 0.0, 0.1121], ["Ga", 0.6667, 0.3333, 0.1121], ["Ga", 0.8333, 0.6667, 0.1121], ["Ga", 0.8333, 0.1667, 0.1121], ["N", 0.1667, 0.6667, 0.1259], ["N", 0.3333, 1.0, 0.1259], ["N", 0.1667, 0.1667, 0.1259], ["N", 0.3333, 0.5, 0.1259], ["N", 0.5, 0.8333, 0.1259], ["N", 0.5, 0.3333, 0.1259], ["N", 0.6667, 0.6667, 0.1259], ["N", 0.8333, 1.0, 0.1259], ["N", 0.6667, 0.1667, 0.1259], ["N", 0.8333, 0.5, 0.1259], ["N", 0.0, 0.8333, 0.1259], ["N", 1.0, 0.3333, 0.1259], ["Ga", 0.1667, 0.6667, 0.1681], ["Ga", 0.3333, 1.0, 0.1681], ["Ga", 0.1667, 0.1667, 0.1681], ["Ga", 0.3333, 0.5, 0.1681], ["Ga", 0.5, 0.8333, 0.1681], ["Ga", 0.5, 0.3333, 0.1681], ["Ga", 0.6667, 0.6667, 0.1681], ["Ga", 0.8333, 1.0, 0.1681], ["Ga", 0.6667, 0.1667, 0.1681], ["Ga", 0.8333, 0.5, 0.1681], ["Ga", 0.0, 0.8333, 0.1681], ["Ga", 1.0, 0.3333, 0.1681], ["N", 0.0, 0.5, 0.182], ["N", 0.1667, 0.8333, 0.182], ["N", 0.0, 0.0, 0.182], ["N", 0.1667, 0.3333, 0.182], ["N", 0.3333, 0.6667, 0.182], ["N", 0.3333, 0.1667, 0.182], ["N", 0.5, 0.5, 0.182], ["N", 0.6667, 0.8333, 0.182], ["N", 0.5, 0.0, 0.182], ["N", 0.6667, 0.3333, 0.182], ["N", 0.8333, 0.6667, 0.182], ["N", 0.8333, 0.1667, 0.182], ["Ga", 0.0, 0.5, 0.2242], ["Ga", 0.1667, 0.8333, 0.2242], ["Ga", 0.0, 0.0, 0.2242], ["Ga", 0.1667, 0.3333, 0.2242], ["Ga", 0.3333, 0.6667, 0.2242], ["Ga", 0.3333, 0.1667, 0.2242], ["Ga", 0.5, 0.5, 0.2242], ["Ga", 0.6667, 0.8333, 0.2242], ["Ga", 0.5, 0.0, 0.2242], ["Ga", 0.6667, 0.3333, 0.2242], ["Ga", 0.8333, 0.6667, 0.2242], ["Ga", 0.8333, 0.1667, 0.2242], ["N", 0.1667, 0.6667, 0.238], ["N", 0.3333, 1.0, 0.238], ["N", 0.1667, 0.1667, 0.238], ["N", 0.3333, 0.5, 0.238], ["N", 0.5, 0.8333, 0.238], ["N", 0.5, 0.3333, 0.238], ["N", 0.6667, 0.6667, 0.238], ["N", 0.8333, 1.0, 0.238], ["N", 0.6667, 0.1667, 0.238], ["N", 0.8333, 0.5, 0.238], ["N", 0.0, 0.8333, 0.238], ["N", 1.0, 0.3333, 0.238], ["H", 0.3333, 1.0, 0.26], ["H", 0.1667, 0.1667, 0.26], ["H", 0.3333, 0.5, 0.26], ["H", 0.5, 0.8333, 0.26], ["H", 0.6667, 0.6667, 0.26], ["H", 0.6667, 0.1667, 0.26], ["H", 0.8333, 0.5, 0.26], ["H", 0.0, 0.8333, 0.26], ["H", 1.0, 0.3333, 0.26], ["O", 0.3594, 0.8202, 0.864], ["Ga", 0.5886, 0.5389, 0.7277], ["O", 0.2542, 0.5081, 0.9003], ["O", 0.8649, 0.3331, 0.7461], ["O", 0.1973, 0.7387, 0.809], ["O", 0.7652, 0.8172, 0.914], ["Ga", 0.5482, 0.9005, 0.7858], ["Ga", 0.1589, 0.0027, 0.9453], ["Ga", 0.0089, 0.6201, 0.8208], ["O", 0.5423, 0.8406, 0.695], ["Ga", 0.0339, 0.2114, 0.7092], ["Ga", 0.1869, 0.0256, 0.8728], ["Ga", 0.7027, 0.1587, 0.7374], ["O", 0.8409, 0.6767, 0.6464], ["O", 0.5201, 0.6011, 0.9128], ["Ga", 0.2404, 0.7492, 0.7708], ["Ga", 0.6589, 0.6729, 0.9431], ["Ga", 0.4792, 0.5659, 0.789], ["O", 0.6359, 0.8883, 0.8641], ["Ga", 0.8892, 0.9077, 0.7252], ["Ga", 0.6182, 0.1366, 0.8219], ["Ga", 0.2806, 0.513, 0.7323], ["Ga", 0.8122, 0.6634, 0.772], ["O", 0.5487, 0.1576, 0.7487], ["O", 0.3552, 0.0413, 0.7013], ["Zr", 0.187, 0.2003, 0.7727], ["Ga", 0.9976, 0.3212, 0.9442], ["O", 0.0123, 0.0027, 0.6449], ["O", 0.995, 0.267, 0.9064], ["O", 0.4535, 0.9842, 0.8091], ["O", 0.67, 0.8379, 0.9623], ["O", 0.7086, 0.0375, 0.8112], ["O", 0.0151, 0.3473, 0.6902], ["O", 0.6484, 0.5744, 0.7985], ["Zr", 0.3296, 0.8327, 0.937], ["O", 0.6528, 0.8385, 0.6452], ["O", 0.49, 0.7258, 0.7993], ["Ga", 0.6545, 0.4418, 0.8216], ["O", 0.3307, 0.1756, 0.645], ["Ga", 0.9143, 0.8253, 0.896], ["O", 0.4904, 0.829, 0.9135], ["O", 0.3093, 0.5312, 0.6939], ["O", 0.9201, 0.9164, 0.8609], ["O", 0.8178, 0.4646, 0.692], ["Ga", 0.8183, 0.2231, 0.8879], ["Ga", 0.1734, 0.1732, 0.6557], ["O", 0.3104, 0.1818, 0.7466], ["Ga", 0.5216, 0.9723, 0.8851], ["Ga", 0.8124, 0.4814, 0.9373], ["O", 0.2015, 0.8814, 0.7521], ["Zr", 0.6877, 0.0051, 0.6745], ["O", 0.8683, 0.9416, 0.8092], ["Ga", 0.9941, 0.8368, 0.6611], ["O", 0.356, 0.0711, 0.8571], ["O", 0.9583, 0.4629, 0.9577], ["Ga", 0.7964, 0.9827, 0.8427], ["O", 0.3221, 0.6335, 0.6449], ["O", 0.1359, 0.3267, 0.7419], ["O", 0.3339, 0.6702, 0.96], ["O", 0.1826, 0.19, 0.6951], ["O", 0.8856, 0.1886, 0.8529], ["Ga", 0.4998, 0.2368, 0.871], ["Ga", 0.8516, 0.3338, 0.6697], ["O", 0.5287, 0.5242, 0.644], ["O", 0.7666, 0.7644, 0.7475], ["O", 0.658, 0.3216, 0.9573], ["O", 0.1007, 0.952, 0.9074], ["O", 0.9935, 0.8495, 0.7012], ["Ga", 0.9014, 0.5407, 0.8774], ["O", 0.0142, 0.0071, 0.9609], ["O", 0.8303, 0.3887, 0.9022], ["O", 0.4905, 0.5286, 0.9625], ["Ga", 0.0033, 0.9036, 0.8229], ["Ga", 0.0257, 0.3974, 0.7679], ["O", 0.2246, 0.2116, 0.8734], ["O", 0.0033, 0.2383, 0.791], ["O", 0.6958, 0.0747, 0.9093], ["Ga", 0.3871, 0.0041, 0.7409], ["O", 0.718, 0.174, 0.6972], ["Ga", 0.8584, 0.0523, 0.7806], ["O", 0.534, 0.3149, 0.9057], ["Ga", 0.5996, 0.7695, 0.8941], ["Ga", 0.8363, 0.4724, 0.7309], ["O", 0.8117, 0.1693, 0.6454], ["Ga", 0.3558, 0.2074, 0.7079], ["Ga", 0.2896, 0.2877, 0.8338], ["O", 0.8786, 0.6445, 0.9047], ["O", 0.167, 0.1101, 0.8128], ["Ga", 0.3023, 0.8947, 0.8342], ["O", 0.0072, 0.4781, 0.6461], ["O", 0.1653, 0.3275, 0.6429], ["O", 0.5257, 0.9989, 0.9624], ["O", 0.2096, 0.7547, 0.6955], ["O", 0.9492, 0.7368, 0.8006], ["O", 0.9939, 0.0482, 0.7535], ["O", 0.6915, 0.3518, 0.6446], ["Ga", 0.1551, 0.3296, 0.8839], ["O", 0.8451, 0.1611, 0.9613], ["O", 0.9927, 0.4558, 0.8043], ["Ga", 0.0079, 0.3252, 0.8269], ["O", 0.7856, 0.6195, 0.9592], ["O", 0.1839, 0.5697, 0.7564], ["O", 0.0633, 0.5674, 0.8589], ["O", 0.1889, 0.8631, 0.9617], ["O", 0.9698, 0.6406, 0.7453], ["O", 0.6772, 0.3041, 0.8072], ["Ga", 0.1623, 0.476, 0.6647], ["Ga", 0.497, 0.194, 0.9351], ["O", 0.8718, 0.0348, 0.701], ["O", 0.8269, 0.5418, 0.8421], ["Zr", 0.4979, 0.6749, 0.6713], ["O", 0.1614, 0.8564, 0.646], ["O", 0.1767, 0.3741, 0.9581], ["O", 0.4467, 0.5399, 0.7482], ["O", 0.6439, 0.6421, 0.694], ["O", 0.4806, 0.9729, 0.6494], ["O", 0.5117, 0.3774, 0.701], ["O", 0.1756, 0.3762, 0.8447], ["O", 0.7001, 0.4942, 0.7491], ["O", 0.1208, 0.8702, 0.8468], ["O", 0.4862, 0.3554, 0.8434], ["Zr", 0.6645, 0.4886, 0.6686], ["Ga", 0.2278, 0.6501, 0.8808], ["O", 0.3357, 0.1539, 0.9579], ["Ga", 0.3169, 0.9068, 0.6718], ["O", 0.4183, 0.8576, 0.7557], ["Ga", 0.6827, 0.9999, 0.9452], ["Ga", 0.0955, 0.7763, 0.7204], ["O", 0.4152, 0.0243, 0.9136], ["O", 0.7111, 0.0144, 0.7567], ["Ga", 0.3533, 0.5351, 0.9374], ["O", 0.1792, 0.711, 0.9123], ["O", 0.6203, 0.1538, 0.8635], ["O", 0.3292, 0.3826, 0.7971]]}, "definitions": "The barrier for holes is the channel's valence edge less the insulator's, and that for electrons is the insulator's conduction edge less the channel's. By our own rule, the glass's valence edge passes over one filled level for every 20 anions, which in oxides usually puts it 0.2 to 0.7 eV under the highest, and with nitrogen can put it further. Its conduction edge passes over up to as many empty levels that are spread over fewer than ten atoms.", "run_times": ["r²SCAN and HSE06 on the channel's crystal (4 atoms): 11 s on 16 vCPUs (Intel Xeon).", "melt, quench and vibrations of the glass with PET-MAD, 6 runs (120 atoms): 2,066 to 2,532 s each on 4 vCPUs (AMD EPYC).", "r²SCAN relaxation of the glass in the DFT code, 6 runs (120 atoms): 149 to 357 s each on 16 vCPUs (AMD EPYC, Intel Xeon).", "levels of the glass in the DFT code, once with HSE06 and twice with dielectric-dependent PBE0, 6 runs (120 atoms): 392 to 522 s each on 16 vCPUs (AMD EPYC).", "melt and quench of the insulator on the channel with PET-MAD, 10 runs (302 atoms): 672 to 1,712 s each on 16 vCPUs (AMD EPYC, Intel Xeon).", "r²SCAN relaxation of the stack in the DFT code, 10 runs (392 atoms): 501 to 962 s each on 16 vCPUs (Intel Xeon)."]}